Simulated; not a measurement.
{"formula": "Rb3Nd2SmO6", "space_group": "C2/m", "property": "orbital make-up of the electronic states", "method": {"name": "r²SCAN, with Löwdin's projections of the states", "program": "our DFT code", "known_error": "In our tests on 61 crystals, our DFT code and VASP agreed within 0.05 eV on a centre and 1 point on a share nine times in ten, but another choice of orbitals often changes a share by 10 to 60% of itself, and typically moves a centre by 0.1 eV, or by 0.3 for an early metal's d and 0.7 for a metal's p."}, "notes": ["Our DFT code projects the states on free atoms' orbitals, made orthogonal by Löwdin's method, and our own script averages over energy, so counts and shares are approximate.", "A shell's centre is the mean energy of the middle 80% of its filled states, over all its element's atoms, and its marks are the means around their 10% and 90% points. Its count includes its share of the bonds, so a formally empty shell has one too.", "What a shell has below the lowest energy that is counted, as in the 2s bands of N, O and F, is left out, so its count can be short.", "Energies are from the valence-band top, and states are counted down to −12 eV, or −17 for Rb 4p. A shell may have gaps between its marks, so its centre is a mean and needn't be a level. Weight in a distant band can pull a mark far out, and the centre too.", "The shares of the highest filled and the lowest empty state are means over any states that are degenerate with them. Those within 0.3 eV can differ, since a flatter band nearby can outweigh that state.", "The rest of the states lies in shells that aren't named, such as most elements' outer s, or in no orbital, as between the atoms. Most metals' empty p shells aren't projected on, so their neighbours' counts and shares take in part of that weight.", "The d shells of Nd and Sm are wide enough to take in part of the neighbours' states, so their weight in the filled states can be too high.", "These states are calculated without spin–orbit coupling, which would split Rb 4p.", "The remaining notes are on the crystal's structure and ground state.", "Nd and Sm are calculated as trivalent, with their 4f electrons held in the core, so those moments and levels are left out. Their PAW files are pslibrary's, regenerated with an added f projector that was set by agreement with VASP.", "Sm's empty 4f level may really lie below the conduction band, and narrow the gap.", "The gap in r²SCAN is usually too narrow, unless a real 4f level lies inside it."], "values": {"filled_shells": {"Rb 4p": {"electrons_per_atom": 5.9, "centre_eV": -9.9, "lower_mark_eV": -10.5, "upper_mark_eV": -9.6}, "Nd 5d": {"electrons_per_atom": 1.3, "centre_eV": -1.43, "lower_mark_eV": -2.0, "upper_mark_eV": -0.6}, "Sm 5d": {"electrons_per_atom": 1.3, "centre_eV": -1.42, "lower_mark_eV": -2.0, "upper_mark_eV": -0.6}, "O 2p": {"electrons_per_atom": 5.0, "centre_eV": -0.89, "lower_mark_eV": -1.8, "upper_mark_eV": -0.1}}, "shares_within_0.3_eV_of_the_valence_band_top_percent": {"O 2p": 94, "Nd 5d": 1, "the rest": 5}, "shares_within_0.3_eV_of_the_conduction_band_bottom_percent": {"Nd 5d": 42, "Sm 5d": 16, "O 2p": 6, "the rest": 36}, "shares_of_the_highest_filled_state_percent": {"O 2p": 97, "the rest": 3}, "shares_of_the_lowest_empty_state_percent": {"Nd 5d": 42, "Sm 5d": 17, "O 2p": 5, "the rest": 36}}, "structure": {"cell": {"a": 6.278, "b": 10.874, "c": 6.88, "beta": 107.71}, "sites": [["Rb", "2a", 0, 0, 0], ["Rb", "4g", 0, 0.3339, 0], ["Nd", "4h", 0, 0.1667, 0.5], ["Sm", "2d", 0, 0.5, 0.5], ["O", "4i", 0.2314, 0, 0.6816], ["O", "8j", 0.2251, 0.3354, 0.6816]], "relaxed_in": "r²SCAN", "starting_structure": "a calculated one from the Alexandria database"}, "ground_state": {"method": "r²SCAN", "program": "our DFT code", "energy_above_hull_meV_per_atom": 1, "magnetic_order_without_4f_moments": "none"}, "notes_on_the_results": {"notes": ["The highest energy at which Rb 4p holds most of the states is −9.43 eV, and the next band begins 7.05 eV above that."]}, "run_times": {"this_property": ["Our DFT code, r²SCAN single point with density of states (12 atoms, 100 k-points, 1,089-point k-mesh for the density of states): 45 s on 16 vCPUs (Intel Xeon)."]}}